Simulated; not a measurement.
{"formula": "KPb2Cl5", "space_group": "P2_1/c", "property": "the optical frequencies, with the atoms that move in each", "method": {"name": "lattice dynamics at Γ, starting from the crystal as relaxed in r²SCAN+D3", "program": "our DFT code", "run_in": "r²SCAN+D3", "as_run": ["Our DFT code calculated the vibrations at Γ by perturbation theory in r²SCAN+D3, for the relaxed crystal."], "in_general": "The harmonic frequencies at the zone centre of the primitive cell are calculated in the ground state's own method and magnetic order, for a metal or an insulator. They leave out the longitudinal shift, anharmonicity and the rest of the zone, so they can't show that a crystal is stable. Against 15 or more crystals' measurements, r²SCAN's and HSE06's highest frequency was typically 2 or 3% off, more if soft. Our DFT code gives the force constants, or VASP the forces on displaced atoms, from which our own scripts take them. The scripts impose the crystal's symmetry and the acoustic sum rule, and find the modes."}, "notes": ["Our DFT code calculated the vibrations at Γ by perturbation theory in r²SCAN+D3, for the relaxed crystal."], "structure": {"cell": {"a": 8.814, "b": 7.899, "c": 12.452, "beta": 89.99}, "sites": [["K", "4e", 0.0091, 0.0501, 0.3299], ["Pb", "4e", 0.2447, 0.5681, 0.4935], ["Pb", "4e", 0.5077, 0.0092, 0.3248], ["Cl", "4e", 0.0418, 0.1779, 0.0844], ["Cl", "4e", 0.264, 0.6892, 0.7215], ["Cl", "4e", 0.2695, 0.1555, 0.8116], ["Cl", "4e", 0.2754, 0.5392, 0.9986], ["Cl", "4e", 0.4573, 0.1662, 0.0985]], "relaxed_in": "r²SCAN+D3", "starting_structure": "a measured one from the Crystallography Open Database"}, "values": {"lowest_optical_vibration_at_Γ_in_cm⁻¹": 30, "highest_vibration_at_Γ_without_the_longitudinal_shift_in_cm⁻¹": 220}, "notes_on_the_results": {"notes": ["Optical vibrations at Γ in cm⁻¹, each with the element that has the largest share of its kinetic energy: 30 (94% Pb), 34 (83% Pb), 35 (90% Pb), 37 (95% Pb), 37 (95% Pb), 39 (86% Pb), 40 (87% Pb), 42 (56% Pb), 43 (89% Pb), 46 (51% Pb), 46 (81% Pb), 47 (81% Pb), 51 (81% Pb), 51 (73% Pb), 55 (46% Cl), 57 (71% Pb), 57 (63% Pb), 59 (72% Pb), 64 (75% Pb), 66 (53% Cl), 68 (70% Pb), 69 (52% Pb), 76 (59% Cl), 76 (43% Pb), 76 (66% Cl), 77 (48% Cl), 79 (35% Cl), 80 (62% Cl), 81 (44% Cl), 82 (78% Cl), 86 (52% Cl), 90 (59% Pb), 92 (76% Cl), 93 (58% Cl), 93 (52% K), 95 (58% K), 100 (49% K), 101 (79% Cl), 103 (64% Cl), 105 (62% Cl), 107 (79% Cl), 111 (45% K), 111 (85% Cl), 112 (58% K), 112 (63% Cl), 112 (54% K), 112 (56% Cl), 116 (70% Cl), 116 (68% Cl), 117 (78% Cl), 120 (84% Cl), 121 (58% K), 126 (79% Cl), 128 (46% K), 128 (95% Cl), 129 (84% Cl), 131 (67% Cl), 132 (85% Cl), 133 (95% Cl), 134 (93% Cl), 136 (72% Cl), 138 (95% Cl), 141 (93% Cl), 142 (94% Cl), 143 (97% Cl), 145 (92% Cl), 148 (97% Cl), 148 (93% Cl), 153 (96% Cl), 154 (92% Cl), 158 (97% Cl), 159 (87% Cl), 159 (96% Cl), 160 (95% Cl), 163 (95% Cl), 163 (96% Cl), 166 (96% Cl), 167 (97% Cl), 169 (97% Cl), 170 (96% Cl), 177 (96% Cl), 177 (93% Cl), 179 (95% Cl), 181 (95% Cl), 193 (95% Cl), 200 (96% Cl), 201 (94% Cl), 202 (98% Cl), 209 (96% Cl), 213 (97% Cl), 215 (93% Cl), 219 (97% Cl), 220 (99% Cl). In a polar crystal these are the transverse frequencies.", "Each element's frequency in cm⁻¹, if one of its atoms moved in every primitive cell, all in step, with the other atoms held, as a root mean square over sites and directions: K 103, Pb 69 and Cl 144. The root mean square of all the frequencies at Γ, with the three acoustic ones as zero, is 124 cm⁻¹."]}, "run_times": {"this_calculation": ["Our DFT code, r²SCAN+D3 DFPT Γ-point phonons with their ground state (32 atoms, 18 k-points): 37 min on 16 vCPUs (Intel Xeon)."]}}